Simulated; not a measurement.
{"series": "Responses to fields and strains: Hf0.5Zr0.5O2 with 2 Y on cation sites and 1 anion vacancy, in a cell of 32 formula units, as a (001) film", "what_changes": "the strain", "about": "These values are gathered from the members' own records, and the series may have further members that aren't given here. A pair of members is compared in the methods that have both. The methods disagree on it if two put it in opposite orders, each by more than any stated margin, and it's otherwise too close to tell if one is within that margin. Signs are counted likewise. A percentage is null where the mean size is within the margin. Agreement between methods doesn't show that they're right.", "quantities": [{"quantity": "the polar phase's static permittivity normal to the film", "methods_and_checks": ["DFT, for one domain at 0 K, from structures that the learned potential PET-MAD proposed. Each functional has its own relaxations. Against measurements, the static permittivity of stress-free cells in r²SCAN+rVV10 had errors of −31 to +145% (8 values) in HfO2 and its alloys and −11 to +27% (6 values) in ZrO2 and its alloys."], "members": [{"member": "-3%", "r²SCAN+rVV10": 24.5, "r²SCAN": 24.7, "PBEsol": 25.3, "LDA": 24.9}, {"member": "-2%", "r²SCAN+rVV10": 24.2, "r²SCAN": 24.6, "PBEsol": 25.1, "LDA": 24.3}, {"member": "-1%", "r²SCAN+rVV10": 24.3, "r²SCAN": 24.8, "PBEsol": 25.1, "LDA": 24.1}, {"member": "0%", "r²SCAN+rVV10": 24.6, "r²SCAN": 25.3, "PBEsol": 25.5, "LDA": 24.2}, {"member": "1%", "r²SCAN+rVV10": 25.3, "r²SCAN": 26.2, "PBEsol": 26.2, "LDA": 24.5}, {"member": "2%", "r²SCAN+rVV10": 26.4, "r²SCAN": 27.7, "PBEsol": 27.4, "LDA": 25.3}, {"member": "3%", "r²SCAN+rVV10": 28.3, "PBEsol": 29.5, "LDA": 26.6}], "agreement": {"margin": 0.3, "all methods": {"on_each_member's_sign": {"agree": 7, "disagree": 0}, "on_each_pair's_order": {"agree": 12, "disagree": 2, "too_close_to_tell": 7}}, "PBEsol against r²SCAN+rVV10": {"on_each_member's_sign": {"agree": 7, "disagree": 0}, "on_each_pair's_order": {"agree": 16, "disagree": 0, "too_close_to_tell": 5}, "mean_difference": 0.929, "mean_absolute_difference_as_percent_of_the_mean_size": 3.7, "mean_absolute_difference_in_changes_between_members_as_percent_of_their_mean_size": 9.2}, "LDA against r²SCAN+rVV10": {"on_each_member's_sign": {"agree": 7, "disagree": 0}, "on_each_pair's_order": {"agree": 12, "disagree": 1, "too_close_to_tell": 8}, "mean_difference": -0.529, "mean_absolute_difference_as_percent_of_the_mean_size": 2.6, "mean_absolute_difference_in_changes_between_members_as_percent_of_their_mean_size": 53.8}, "r²SCAN against r²SCAN+rVV10": {"on_each_member's_sign": {"agree": 6, "disagree": 0}, "on_each_pair's_order": {"agree": 10, "disagree": 0, "too_close_to_tell": 5}, "mean_difference": 0.667, "mean_absolute_difference_as_percent_of_the_mean_size": 2.7, "mean_absolute_difference_in_changes_between_members_as_percent_of_their_mean_size": 51.1}}}, {"quantity": "the polar phase's e33, in C/m²", "methods_and_checks": ["DFT, for one domain at 0 K, from structures that the learned potential PET-MAD proposed. Each functional has its own relaxations. Signs are for an axis along the polarisation, as counted from the fluorite structure. This quantity wasn't checked against measurements in HfO2 or ZrO2."], "members": [{"member": "-3%", "r²SCAN+rVV10": -0.63, "r²SCAN": -0.38, "PBEsol": -0.51, "LDA": -0.79}, {"member": "-2%", "r²SCAN+rVV10": -0.91, "r²SCAN": -0.68, "PBEsol": -0.79, "LDA": -1.05}, {"member": "-1%", "r²SCAN+rVV10": -1.16, "r²SCAN": -0.96, "PBEsol": -1.06, "LDA": -1.28}, {"member": "0%", "r²SCAN+rVV10": -1.42, "r²SCAN": -1.25, "PBEsol": -1.32, "LDA": -1.51}, {"member": "1%", "r²SCAN+rVV10": -1.69, "r²SCAN": -1.56, "PBEsol": -1.59, "LDA": -1.75}, {"member": "2%", "r²SCAN+rVV10": -1.99, "r²SCAN": -1.93, "PBEsol": -1.9, "LDA": -2.01}, {"member": "3%", "r²SCAN+rVV10": -2.38, "PBEsol": -2.32, "LDA": -2.3}], "agreement": {"margin": 0.015, "all methods": {"on_each_member's_sign": {"agree": 7, "disagree": 0}, "on_each_pair's_order": {"agree": 21, "disagree": 0}}, "PBEsol against r²SCAN+rVV10": {"on_each_member's_sign": {"agree": 7, "disagree": 0}, "on_each_pair's_order": {"agree": 21, "disagree": 0}, "mean_difference": 0.0986, "mean_absolute_difference_as_percent_of_the_mean_size": 6.8, "mean_absolute_difference_in_changes_between_members_as_percent_of_their_mean_size": 3.0}, "LDA against r²SCAN+rVV10": {"on_each_member's_sign": {"agree": 7, "disagree": 0}, "on_each_pair's_order": {"agree": 21, "disagree": 0}, "mean_difference": -0.0729, "mean_absolute_difference_as_percent_of_the_mean_size": 6.6, "mean_absolute_difference_in_changes_between_members_as_percent_of_their_mean_size": 12.8}, "r²SCAN against r²SCAN+rVV10": {"on_each_member's_sign": {"agree": 6, "disagree": 0}, "on_each_pair's_order": {"agree": 15, "disagree": 0}, "mean_difference": 0.173, "mean_absolute_difference_as_percent_of_the_mean_size": 13.3, "mean_absolute_difference_in_changes_between_members_as_percent_of_their_mean_size": 13.6}}}, {"quantity": "the polar phase's d33 with its plane clamped, in pm/V", "methods_and_checks": ["DFT, for one domain at 0 K, from structures that the learned potential PET-MAD proposed. Each functional has its own relaxations. Signs are for an axis along the polarisation, as counted from the fluorite structure. This quantity wasn't checked against measurements in HfO2 or ZrO2."], "members": [{"member": "-3%", "r²SCAN+rVV10": -1.55, "r²SCAN": -0.95, "PBEsol": -1.29, "LDA": -1.89}, {"member": "-2%", "r²SCAN+rVV10": -2.25, "r²SCAN": -1.68, "PBEsol": -2.04, "LDA": -2.56}, {"member": "-1%", "r²SCAN+rVV10": -2.98, "r²SCAN": -2.45, "PBEsol": -2.8, "LDA": -3.26}, {"member": "0%", "r²SCAN+rVV10": -3.77, "r²SCAN": -3.29, "PBEsol": -3.62, "LDA": -4.02}, {"member": "1%", "r²SCAN+rVV10": -4.68, "r²SCAN": -4.29, "PBEsol": -4.58, "LDA": -4.87}, {"member": "2%", "r²SCAN+rVV10": -5.8, "r²SCAN": -5.63, "PBEsol": -5.76, "LDA": -5.88}, {"member": "3%", "r²SCAN+rVV10": -7.55, "PBEsol": -7.71, "LDA": -7.13}], "agreement": {"margin": 0.05, "all methods": {"on_each_member's_sign": {"agree": 7, "disagree": 0}, "on_each_pair's_order": {"agree": 21, "disagree": 0}}, "PBEsol against r²SCAN+rVV10": {"on_each_member's_sign": {"agree": 7, "disagree": 0}, "on_each_pair's_order": {"agree": 21, "disagree": 0}, "mean_difference": 0.111, "mean_absolute_difference_as_percent_of_the_mean_size": 3.8, "mean_absolute_difference_in_changes_between_members_as_percent_of_their_mean_size": 6.3}, "LDA against r²SCAN+rVV10": {"on_each_member's_sign": {"agree": 7, "disagree": 0}, "on_each_pair's_order": {"agree": 21, "disagree": 0}, "mean_difference": -0.147, "mean_absolute_difference_as_percent_of_the_mean_size": 6.5, "mean_absolute_difference_in_changes_between_members_as_percent_of_their_mean_size": 10.6}, "r²SCAN against r²SCAN+rVV10": {"on_each_member's_sign": {"agree": 6, "disagree": 0}, "on_each_pair's_order": {"agree": 15, "disagree": 0}, "mean_difference": 0.457, "mean_absolute_difference_as_percent_of_the_mean_size": 13.0, "mean_absolute_difference_in_changes_between_members_as_percent_of_their_mean_size": 9.3}}}, {"quantity": "the monoclinic phase's static permittivity normal to the film, with its long axis (when stress-free) along the film's normal and its twofold axis in the film's plane", "methods_and_checks": ["DFT, for one domain at 0 K, from structures that the learned potential PET-MAD proposed. Each functional has its own relaxations. Against measurements, the static permittivity of stress-free cells in r²SCAN+rVV10 had errors of −31 to +145% (8 values) in HfO2 and its alloys and −11 to +27% (6 values) in ZrO2 and its alloys."], "members": [{"member": "-3%", "r²SCAN+rVV10": 15.1, "r²SCAN": 15.4, "PBEsol": 15.7, "LDA": 15.0}, {"member": "-2%", "r²SCAN+rVV10": 15.2, "r²SCAN": 15.5, "PBEsol": 15.8, "LDA": 15.0}, {"member": "-1%", "r²SCAN+rVV10": 15.3, "r²SCAN": 15.7, "PBEsol": 16.0, "LDA": 15.1}, {"member": "0%", "r²SCAN+rVV10": 15.5, "r²SCAN": 16.0, "PBEsol": 16.2, "LDA": 15.3}, {"member": "1%", "r²SCAN+rVV10": 15.9, "r²SCAN": 16.4, "PBEsol": 16.6, "LDA": 15.6}], "agreement": {"margin": 0.2, "all methods": {"on_each_member's_sign": {"agree": 5, "disagree": 0}, "on_each_pair's_order": {"agree": 6, "disagree": 0, "too_close_to_tell": 4}}, "r²SCAN against r²SCAN+rVV10": {"on_each_member's_sign": {"agree": 5, "disagree": 0}, "on_each_pair's_order": {"agree": 6, "disagree": 0, "too_close_to_tell": 4}, "mean_difference": 0.4, "mean_absolute_difference_as_percent_of_the_mean_size": 2.6, "mean_absolute_difference_in_changes_between_members_as_percent_of_their_mean_size": 31.6}, "PBEsol against r²SCAN+rVV10": {"on_each_member's_sign": {"agree": 5, "disagree": 0}, "on_each_pair's_order": {"agree": 6, "disagree": 0, "too_close_to_tell": 4}, "mean_difference": 0.66, "mean_absolute_difference_as_percent_of_the_mean_size": 4.3, "mean_absolute_difference_in_changes_between_members_as_percent_of_their_mean_size": 15.8}, "LDA against r²SCAN+rVV10": {"on_each_member's_sign": {"agree": 5, "disagree": 0}, "on_each_pair's_order": {"agree": 6, "disagree": 0, "too_close_to_tell": 4}, "mean_difference": -0.2, "mean_absolute_difference_as_percent_of_the_mean_size": 1.3, "mean_absolute_difference_in_changes_between_members_as_percent_of_their_mean_size": 21.1}}}, {"quantity": "the tetragonal phase's static permittivity normal to the film, with its fourfold axis in the film's plane", "methods_and_checks": ["DFT, for one domain at 0 K, from structures that the learned potential PET-MAD proposed. Each functional has its own relaxations. Against measurements, the static permittivity of stress-free cells in r²SCAN+rVV10 had errors of −31 to +145% (8 values) in HfO2 and its alloys and −11 to +27% (6 values) in ZrO2 and its alloys."], "members": [{"member": "-2%", "r²SCAN+rVV10": 44.6, "r²SCAN": 51.2, "PBEsol": 47.3, "LDA": 39.0}, {"member": "-1%", "r²SCAN+rVV10": 56.3, "r²SCAN": 82.0, "PBEsol": 60.3, "LDA": 47.3}, {"member": "0%", "note": "In every method the tetragonal cell has distorted with the cell's own period, and only 42 to 53% of the Hf and Zr that could have eight bonds keep them. That can halve its permittivity. The tetragonal phase's ions don't respond linearly to fields of ±1 MV/cm in r²SCAN+rVV10, so its linear values may hold only for much smaller ones.", "r²SCAN+rVV10": 43.7, "r²SCAN": 62.1, "PBEsol": 42.3, "LDA": 38.7}, {"member": "1%", "note": "In every method the tetragonal cell has distorted with the cell's own period, and only 30 to 42% of the Hf and Zr that could have eight bonds keep them. That can halve its permittivity.", "r²SCAN+rVV10": 50.6, "r²SCAN": 44.8, "PBEsol": 43.7, "LDA": 44.2}, {"member": "2%", "note": "In every method the tetragonal cell has distorted with the cell's own period, and only 0% of the Hf and Zr that could have eight bonds keep them. That can halve its permittivity.", "r²SCAN+rVV10": 19.5, "r²SCAN": 19.8}, {"member": "3%", "note": "In every method the tetragonal cell has distorted with the cell's own period, and only 4 to 8% of the Hf and Zr that could have eight bonds keep them. That can halve its permittivity.", "r²SCAN+rVV10": 28.5, "r²SCAN": 32.4, "PBEsol": 31.8, "LDA": 28.6}], "agreement": {"margin": 0.5, "all methods": {"on_each_member's_sign": {"agree": 6, "disagree": 0}, "on_each_pair's_order": {"agree": 12, "disagree": 3}}, "r²SCAN against r²SCAN+rVV10": {"on_each_member's_sign": {"agree": 6, "disagree": 0}, "on_each_pair's_order": {"agree": 12, "disagree": 3}, "mean_difference": 8.18, "mean_absolute_difference_as_percent_of_the_mean_size": 25.0, "mean_absolute_difference_in_changes_between_members_as_percent_of_their_mean_size": 85.4}, "PBEsol against r²SCAN+rVV10": {"on_each_member's_sign": {"agree": 5, "disagree": 0}, "on_each_pair's_order": {"agree": 9, "disagree": 1}, "mean_difference": 0.34, "mean_absolute_difference_as_percent_of_the_mean_size": 8.2, "mean_absolute_difference_in_changes_between_members_as_percent_of_their_mean_size": 42.4}, "LDA against r²SCAN+rVV10": {"on_each_member's_sign": {"agree": 5, "disagree": 0}, "on_each_pair's_order": {"agree": 9, "disagree": 0, "too_close_to_tell": 1}, "mean_difference": -5.18, "mean_absolute_difference_as_percent_of_the_mean_size": 11.7, "mean_absolute_difference_in_changes_between_members_as_percent_of_their_mean_size": 31.4}}}, {"quantity": "the monoclinic phase's static permittivity normal to the film, with its long axis (when stress-free) in the film's plane and its twofold axis in the film's plane", "methods_and_checks": ["DFT, for one domain at 0 K, from structures that the learned potential PET-MAD proposed. Each functional has its own relaxations. Against measurements, the static permittivity of stress-free cells in r²SCAN+rVV10 had errors of −31 to +145% (8 values) in HfO2 and its alloys and −11 to +27% (6 values) in ZrO2 and its alloys."], "members": [{"member": "2%", "r²SCAN+rVV10": 20.2, "r²SCAN": 20.6, "PBEsol": 21.3, "LDA": 20.2}, {"member": "3%", "r²SCAN+rVV10": 20.2, "r²SCAN": 20.6, "PBEsol": 21.2, "LDA": 20.1}], "agreement": {"margin": 0.2, "all methods": {"on_each_member's_sign": {"agree": 2, "disagree": 0}, "on_each_pair's_order": {"agree": 0, "disagree": 0, "too_close_to_tell": 1}}, "r²SCAN against r²SCAN+rVV10": {"on_each_member's_sign": {"agree": 2, "disagree": 0}, "on_each_pair's_order": {"agree": 0, "disagree": 0, "too_close_to_tell": 1}, "mean_difference": 0.4, "mean_absolute_difference_as_percent_of_the_mean_size": 2.0, "mean_absolute_difference_in_changes_between_members_as_percent_of_their_mean_size": null}, "PBEsol against r²SCAN+rVV10": {"on_each_member's_sign": {"agree": 2, "disagree": 0}, "on_each_pair's_order": {"agree": 0, "disagree": 0, "too_close_to_tell": 1}, "mean_difference": 1.05, "mean_absolute_difference_as_percent_of_the_mean_size": 5.2, "mean_absolute_difference_in_changes_between_members_as_percent_of_their_mean_size": null}, "LDA against r²SCAN+rVV10": {"on_each_member's_sign": {"agree": 2, "disagree": 0}, "on_each_pair's_order": {"agree": 0, "disagree": 0, "too_close_to_tell": 1}, "mean_difference": -0.05, "mean_absolute_difference_as_percent_of_the_mean_size": 0.2, "mean_absolute_difference_in_changes_between_members_as_percent_of_their_mean_size": null}}}]}